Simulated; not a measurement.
{"formula": "MoNi2Rh6", "space_group": "C2/m", "property": "Bader charges", "method": {"name": "r²SCAN, with Bader's analysis of the density", "program": "our DFT code", "known_error": "In our tests on over 100 crystals, our DFT code's and VASP's mean charges of an element differed by 0.01 e in the median, and by about 0.3 e at most, in perchlorates, where our DFT code's match a calculation with all the electrons."}, "notes": ["Sites are numbered by element in the order of the structure's list, and are given only where an element's atoms differ by 0.05 e or more.", "A Bader charge is not an oxidation state: in a salt it's usually smaller, and in an alloy it also counts how the atoms share the space.", "Our own script averages the atoms' charges, and gives any maximum of the density on a bond between two like atoms of a non-metal or metalloid to those atoms.", "Electrons between the atoms, as in an electride, count as an atom's unless the density has a maximum there."], "caution": "The crystal's structure or ground state is in some doubt; see the notes after the results.", "values": {"mean_charges_e": {"Mo": 1.01, "Ni": 0.08, "Rh": -0.19}, "charges_of_unlike_sites_e": {"Rh1": -0.16, "Rh2": -0.08, "Rh3": -0.34}, "mean_basin_volumes_Å3": {"Mo": 12.4, "Ni": 10.7, "Rh": 14.2}}, "structure": {"cell": {"a": 8.355, "b": 3.769, "c": 7.935, "beta": 107.6}, "sites": [["Mo", "2a", 0, 0, 0], ["Ni", "4i", 0.3336, 0, 0.7791], ["Rh", "4i", 0.0041, 0, 0.3278], ["Rh", "4i", 0.3347, 0, 0.4473], ["Rh", "4i", 0.336, 0, 0.1121]], "relaxed_in": "r²SCAN", "starting_structure": "a calculated one from the Alexandria database"}, "ground_state": {"method": "r²SCAN", "program": "our DFT code", "energy_above_hull_meV_per_atom": 51, "magnetic_order": "ferromagnetic", "kind_of_order_is_decided_in_this_method": false}, "notes_on_the_results": {"notes": ["The remaining notes are on the crystal's structure and ground state.", "The magnetic order is undecided, since the lowest states are too close to rank with confidence. DFT often gives a metal weak moments that the real one lacks, so this one's may not be real."]}, "run_times": {"this_property": ["Our DFT code, r²SCAN single point with Bader charges (9 atoms, 864 k-points, spin-polarised): 92 s on 16 vCPUs (AMD EPYC)."]}}